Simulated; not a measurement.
{"fragment": "MoCp2", "formula": "MoC10H10", "abbreviations": {"Cp": "cyclopentadienyl, C5H5"}, "face": "Mo(110)", "about": "Part of a network of reactions for the thermal atomic layer deposition of Mo on itself. The slab was cut from the crystal at rev-vdW-DF2's lattice (a = 3.149 Å), and is 6.7 Å thick, with its lowest 50% of atoms held. In rev-vdW-DF2's tests of this slab with Cl, CO and an adatom, a finer k-mesh than the energies' moved an energy of adsorption by up to 0.03 eV (1.5%), a wider cell (where the site was the same) by 0.02 eV (0.8%), and more held layers by 0.02 eV (0.9%), where the percentages are of those energies' mean size. ", "method": "Plane-wave PAW DFT. rev-vdW-DF2 made the structures and vibrations, from starts that learned potentials proposed, and r²SCAN+rVV10, optB88-vdW and RPBE are single points on those structures. optB88-vdW is close kin to rev-vdW-DF2, so their agreement shows little, and RPBE has no dispersion, so it binds large fragments too weakly. A star marks what is adsorbed. Each fragment is alone in its cell on a clean face, where a film that grows is crowded and rough. Energies are electronic, with no zero-point energy unless they say so. The slab is Mo100, with its lowest 50 atoms held, in a cell of 1.75 nm² by 25 Å, with a dipole correction. Its k-mesh is 2×2 shifted for structures and 3×3 for energies, which are extrapolated from a Gaussian smearing of 0.2 eV. Each energy had a search for lower electronic states. rev-vdW-DF2's also tested for a magnet, and the other methods have spin only where it found one. Free molecules and solids were relaxed in rev-vdW-DF2 too, in cells and meshes of their own, and each method has one cutoff for them and the slab. Atoms count as bonded within 1.22 times the sum of their covalent radii plus 0.1 Å, and hollows of different stacking aren't told apart. Wavenumbers are with the slab held still, so by the reduced mass the stretch of a bond to one of its atoms is too low, by up to about half where that atom is much the lighter.", "search": "The learned potential PET-MAD relaxed 64 starts, which were made by docking it at random sites. It then tried 32 changes to the lowest. Another learned potential relaxed 96 more starts. DFT relaxed 3 of the proposed structures.", "known_errors": ["Against 9 binding energies of H, O and small molecules on Ru, Rh and Ir, derived from measurements, the mean absolute error was 0.33 eV (29% of the mean size) in rev-vdW-DF2, 0.49 (43%) in r²SCAN+rVV10, 0.33 (29%) in optB88-vdW and 0.29 (25%) in RPBE. In rev-vdW-DF2, all of them were too strong. RPBE's error is mostly that of NH₃ and two alkanes, which it binds too weakly or not at all. In rev-vdW-DF2, 7 differences between them of over 0.2 eV (0.61 on average) were 25% off, and 100% had the right sign. So rev-vdW-DF2 missed our pass mark (0.2 eV and 25%, with differences under 50% off and 85% right in sign). Trends between faces are barely tested. No measured case had a halogen, a precursor or a large ligand, or was on Mo or a compound.", "In all 26 whole reactions that were checked against tabulated enthalpies (of metal halides, carbonyls and RuO₄), all four methods put the way from the gaseous precursor to the film too far uphill, by a mean 1.6 to 1.9 eV a molecule (47% to 57% of the mean size). Their spread doesn't show this error, and how it's shared among the steps is unknown.", "A random 75 early fragments were searched again, about three times as hard and from another seed. In rev-vdW-DF2 that found a state over 0.1 eV lower (3% of a mean formation energy) in 6 of them, by at most 0.8 eV. The larger ones among them had had about 50 to 65 starts on PET-MAD, where later ones have 112."], "first_starts_that_became_something_else_on_PET-MAD": {"Mo(cyclo[CCHCHCHCH])(Cp)* + H*": 1, "MoH(cyclo[CCHCHCHCH])(Cp)*": 1, "Mo(cyclo[CCCHCHCH])(Cp)* + 2 H*": 1}, "formation_energy_eV": {"reaction": "Mo(solid) + 10 CH4(g) → MoCp2* + 15 H2(g)", "rev-vdW-DF2": 8.26, "r²SCAN+rVV10": 9.38, "optB88-vdW": 8.41, "RPBE": 11.62, "range": "3.36 eV, 36% of their mean size (1.12 eV without RPBE)", "signs": "agree"}, "in_rev-vdW-DF2": {"bonded": "Mo to 4 Mo; C to 1 Mo (×4); C to 2 Mo; C to 3 Mo; H to 1 Mo", "bonds_to_the_slab_Å": {"Mo1–Mo(s)": [2.57, 2.6, 2.72, 3.03], "C2–Mo(s)": [2.17], "C4–Mo(s)": [2.33, 2.4], "C6–Mo(s)": [2.46, 2.6, 2.61], "C8–Mo(s)": [2.18], "C10–Mo(s)": [2.41], "C14–Mo(s)": [2.52], "H15–Mo(s)": [2.15]}, "own_bonds_Å": {"Mo1–C2": 2.41, "C2–C4": 1.51, "C4–C6": 1.52, "C6–C8": 1.47, "C2–C10": 1.5, "C8–C10": 1.45, "Mo1–C12": 2.34, "Mo1–C14": 2.31, "C12–C14": 1.44, "Mo1–C16": 2.37, "C14–C16": 1.44, "Mo1–C18": 2.38, "C16–C18": 1.42, "Mo1–C20": 2.37, "C12–C20": 1.42, "C18–C20": 1.43}, "bader_charge_e": -1.13, "bader_charges_e": {"Mo1": 0.56, "C2": -0.34, "C4": -0.31, "C6": -0.31, "C8": -0.19, "C10": -0.23, "C12": -0.12, "C14": -0.26, "C16": -0.11, "C18": -0.13, "C20": -0.14}, "work_function_eV": {"clean": 4.84, "with_it": 4.01}, "d_band_centre_of_the_bonded_atoms_when_clean_eV": -0.2, "largest_move_of_a_slab_atom_Å": 0.2, "wavenumbers_cm-1": "62 80 96 108 126 130 161 199 209 242 287 291 325 326 403 485 543 559 575 655 682 697 754 759 765 779 794 806 823 837 858 871 890 907 922 948 960 976 994 1022 1026 1046 1086 1110 1170 1186 1206 1256 1271 1307 1342 1382 1395 2608 2721 2929 2963 2998 3086 3121 3130 3138 3145", "poses_and_their_eV_above_it_on_the_structures_mesh": [["Mo to 4 Mo; C to 1 Mo (×4); C to 2 Mo; C to 3 Mo; H to 1 Mo", 0.0], ["Mo to 4 Mo; C to 1 Mo (×3); C to 2 Mo; C to 3 Mo", 0.39], ["Mo to 4 Mo; C to 1 Mo (×3); C to 2 Mo; C to 3 Mo", 0.51]], "structure_Å": "Mo1 0.00 0.00 2.02; C2 -1.74 1.65 2.27; H3 -1.38 1.20 3.23; C4 -3.22 1.45 2.01; H5 -3.70 0.67 2.61; C6 -3.84 2.84 1.96; H7 -4.83 3.01 2.41; C8 -2.78 3.82 2.25; H9 -2.95 4.76 2.77; C10 -1.51 3.13 2.13; H11 -0.58 3.57 2.52; C12 0.64 -1.86 3.28; H13 0.24 -2.86 3.11; C14 1.80 -1.30 2.64; H15 2.58 -1.91 2.11; C16 2.04 0.00 3.22; H17 2.87 0.65 2.99; C18 1.00 0.25 4.16; H19 0.88 1.16 4.75; C20 0.14 -0.90 4.20; H21 -0.74 -1.01 4.83; Mo(s) -1.71 1.06 0.18; Mo(s) -0.82 -1.49 0.05; Mo(s) 1.11 1.19 0.03; Mo(s) 1.91 -1.40 0.13; Mo(s) -4.40 1.17 0.03; Mo(s) -5.34 3.72 0.03; Mo(s) -2.58 3.79 0.07"}, "notes_on_the_results": {"doubts": ["It has a ring that lies on the slab, and holds its Mo by only one carbon, so it's well on the way to splitting."]}, "run_times": ["a search for a fragment's poses with the learned potential PET-MAD (121 atoms): 434 s on 16 vCPUs (AMD EPYC).", "relaxations with a learned potential, and not DFT (121 atoms): 25 s on one shared H100.", "rev-vdW-DF2 relaxation of a slab, 4 runs (100 to 121 atoms): 112 to 566 s each on 16 vCPUs (AMD EPYC).", "rev-vdW-DF2 single point on a slab, with a search for lower electronic states, 3 runs (100 to 121 atoms): 64 to 610 s each on 16 vCPUs (AMD EPYC).", "r²SCAN+rVV10 single point on a slab, with a search for lower electronic states, 2 runs (100 to 121 atoms): 253 to 256 s each on 16 vCPUs (AMD EPYC).", "optB88-vdW single point on a slab, with a search for lower electronic states, 2 runs (100 to 121 atoms): 78 to 103 s each on 16 vCPUs (AMD EPYC).", "RPBE single point on a slab, with a search for lower electronic states, 2 runs (100 to 121 atoms): 63 to 104 s each on 16 vCPUs (AMD EPYC).", "rev-vdW-DF2 force constants of an adsorbate by finite differences in the DFT code, 4 runs (121 atoms): 1,007 to 1,552 s each on 16 vCPUs (AMD EPYC)."]}